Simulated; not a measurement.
{"formula": "Pb2CdO2ICl", "space_group": "Cm", "property": "one free layer's structure and bands, and the energy to peel it off the crystal", "method": {"name": "r²SCAN+rVV10, with HSE06 for the gap that is marked so", "program": "dft", "known_error": "In our tests its exfoliation energies lay within the wide scatter of measurements for three crystals and 35% under the one measurement for a fourth, the gaps of 11 monolayers were on average a fifth narrower than tunnelling spectra give on a substrate (which itself narrows them), and the ionisation energies of three dichalcogenides were within 0.15 eV of the usual values on a substrate, so that with the narrow gaps their affinities came out 0.4 to 0.6 eV too large, while wide-gap BN's ionisation energy was 1.5 eV too small. Those tests were all without HSE06."}, "notes": ["Here k is in the reciprocal vectors of the layer's cell.", "The layer is polar, so its ionisation energies and affinities are for its lower face and then its upper one, by the heights in its structure.", "The layer's other figures leave out spin–orbit coupling.", "The layer was relaxed with about 14 Å of vacuum between its images, keeping its symmetry, and wasn't tested for distortions or unstable vibrations. Its cell is converged to about 0.3% by its stress, with any steps made between relaxations in fixed cells.", "The space group and the ground state are the bulk crystal's, as are the sizes of the errors in the later notes, though their warnings about the method hold for the layer too.", "The remaining notes are on the crystal's structure and ground state.", "The gap of an oxide of Zn, Cd, In or tetravalent Sn in r²SCAN+rVV10 is often half the real one.", "With spin–orbit coupling a gap in r²SCAN+rVV10 is usually too narrow, so it needn't be nearer the real one than the gap without."], "caution": "Some of these results are doubtful; see the notes after them.", "structure": {"free_layer": {"layer_group_in_its_standard_setting": "cm11", "cell": {"a": 3.909, "b": 6.494, "gamma": 107.52}, "columns": ["element", "x", "y", "height_Å"], "atoms": [["Pb", 0.4596, 0.9192, -1.756], ["Pb", 0.9925, 0.985, 1.27], ["Cd", 0.7255, 0.4509, -0.255], ["O", 0.8979, 0.7957, -0.698], ["O", 0.5525, 0.1051, 0.165], ["I", 0.2662, 0.5325, 2.054], ["Cl", 0.1891, 0.3782, -2.054]], "relaxed_in": "r²SCAN+rVV10"}, "bulk_crystal": {"cell": {"a": 12.41, "b": 3.921, "c": 8.168, "beta": 123.68}, "sites": [["Pb", "2a", 0, 0, 0], ["Pb", "2a", 0.3724, 0, 0.5534], ["Cd", "2a", 0.1815, 0, 0.7582], ["O", "2a", -0.0081, 0, 0.7096], ["O", "2a", 0.3795, 0, 0.8376], ["I", "2a", 0.7659, 0, 0.1014], ["Cl", "2a", 0.6228, 0, 0.4912]], "relaxed_in": "r²SCAN+rVV10", "starting_structure": "a calculated one from the Open Quantum Materials Database"}}, "values": {"exfoliation_energy_meV_per_Å2": 20.0, "exfoliation_energy_meV_per_atom": 69, "layer_band_gap_eV": 3.06, "layer_gap_is_direct": null, "layer_least_direct_gap_eV": 3.07, "layer_least_direct_gap_at": "k = (0, 0.5)", "layer_band_gap_hse06_eV": 3.59, "layer_band_gap_with_spin_orbit_eV": 2.62, "layer_ionisation_energy_eV": [5.72, 5.89], "layer_electron_affinity_eV": [2.67, 2.84], "layer_step_in_vacuum_level_eV": 0.17, "layer_magnetic_order": "none", "layer_thickness_between_outermost_nuclei_Å": 4.11, "layer_strain_when_freed_percent": {"least": -0.3, "greatest": -0.2}, "layer_spacing_in_the_crystal_Å": 6.8, "shortest_contact_between_layers_Å": 3.72}, "ground_state": {"method": "r²SCAN+rVV10", "program": "dft", "energy_above_hull_meV_per_atom": 12, "magnetic_order": "none"}, "notes_on_the_results": {"notes": ["The layer's gap comes out indirect, with its valence top at Γ and its conduction bottom at k = (0, 0.5), but by under 0.1 eV, too little for the method to settle.", "In HSE06, by the DFT code, at the same positions and without spin–orbit coupling or a dipole correction, the layer's gap is 3.59 eV, direct or nearly so. The crystal's gap in HSE06 is 2.95 eV.", "In the DFT code's r²SCAN+rVV10, with no dipole correction, the layer's gap is 2.62 eV with spin–orbit coupling and 3.06 eV without.", "The shortest contact between the crystal's layers is Pb–I, which may be partly a chemical bond, unlike those in the van der Waals crystals of our tests."]}, "run_times": {"this_property": ["r²SCAN+rVV10 single point, 11 runs (7 atoms): from 11 s (15 k-points, cell with vacuum) to 42 s (144 k-points) on 4 vCPUs, summing to 4.5 min.", "r²SCAN+rVV10 relaxation in a fixed cell, 4 runs (7 atoms, 36 k-points, cell with vacuum): from 7 s (5 steps) to 11 s (7 steps) on 16 vCPUs (AMD EPYC), summing to 37 s.", "r²SCAN+rVV10 single point with band energies, 2 runs (7 atoms, bands at 60 k-points, cell with vacuum): 8 s (24 k-points) and 16 s (36 k-points) on 16 vCPUs.", "r²SCAN+rVV10 single point with band energies, 2 runs (7 atoms, bands at 22 k-points, cell with vacuum): 20 s (24 k-points) and 35 s (36 k-points) on 4 vCPUs (Intel Xeon).", "HSE06 single point with band energies, 2 runs (7 atoms, bands at 3 k-points): 13 s (15 k-points, cell with vacuum) and 19 s (72 k-points) on 16 vCPUs (AMD EPYC).", "r²SCAN+rVV10+SOC single point with band energies, 2 runs (7 atoms, 15 k-points, cell with vacuum): 10 s (with a search for the band edges over many further k-points) and 11 s (bands at 12 k-points) on 16 vCPUs (AMD EPYC).", "Together these used 52 vCPU-minutes."]}}